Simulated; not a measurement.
{"formula": "Eu(SCN)2", "space_group": "C2/c", "property": "electric field gradients and quadrupole couplings", "method": {"name": "r²SCAN", "program": "dft", "known_error": "In our tests on 74 crystals, none a known magnet or with a U, 83 quadrupole couplings lay typically 10% from the measured ones, but small ones can be far off, and in four salts with nearly degenerate d orbitals Fe's Mössbauer splittings were mostly 1.6 to 3 times too large."}, "notes": ["The gradients are for atoms at rest. Vzz is the tensor's principal value of largest size. A coupling is the size of eQVzz/h, for the isotope's tabulated quadrupole moment Q (Stone, IAEA, INDC(NDS)-0833, 2021).", "Spin–orbit coupling is left out, which can move the gradients at and beside Eu. In our tests it moved some heavy elements' by next to nothing, and Bi's in Bi₂Se₃ by over half.", "We haven't compared a gradient at Eu with measurement, so the known error doesn't cover it.", "The gradients are those of the magnetic state, whose order, uneven filling of the orbitals or slight distortion can give a site a gradient or an asymmetry that the structure's symmetry forbids. Where it makes a site's atoms differ, the largest is given. An NQR line leaves out the hyperfine field of that order, which would split it.", "The remaining notes are on the crystal's structure and ground state.", "r²SCAN can make the volume of a compound of divalent Eu 5% too small.", "r²SCAN puts europium's filled 4f states too high, so the real gap may be much wider than r²SCAN's.", "r²SCAN can choose the wrong magnetic order, or give one to a crystal that really has none."], "caution": "Some of these results are doubtful; see the notes after them.", "structure": {"cell": {"a": 9.819, "b": 6.549, "c": 8.029, "beta": 90.67}, "sites": [["Eu", "4e", 0, 0.0933, 0.25], ["C", "8f", 0.1178, 0.361, 0.8963], ["N", "8f", 0.0579, 0.2183, 0.9477], ["S", "8f", 0.2021, 0.4467, 0.3228]], "relaxed_in": "r²SCAN", "starting_structure": "a measured one from the Crystallography Open Database"}, "values": {"sites": {"Eu": {"Vzz_1e21_V_per_m2": 12.3, "asymmetry": 0.9, "isotope": "151Eu", "quadrupole_coupling_size_MHz": 268, "highest_NQR_line_MHz": 72.1}, "C": {"Vzz_1e21_V_per_m2": -3.56, "asymmetry": 0.2}, "N": {"Vzz_1e21_V_per_m2": -3.6, "asymmetry": 0.41, "Vzz_axis": "towards a neighbouring C", "isotope": "14N", "quadrupole_coupling_size_MHz": 1.78, "highest_NQR_line_MHz": 1.52}, "S": {"Vzz_1e21_V_per_m2": 21.0, "asymmetry": 0.09, "isotope": "33S", "quadrupole_coupling_size_MHz": 35.3, "highest_NQR_line_MHz": 17.7}}}, "ground_state": {"method": "r²SCAN", "program": "dft", "energy_above_hull_meV_per_atom": 199, "magnetic_order": "ferromagnetic"}, "notes_on_the_results": {"notes": ["By Löwdin's projections, N's p orbital along the axis of Vzz holds 1.40 electrons, and the two across it 1.25 each on average. These counts move charge from anions to cations, so they compare only between sites with like neighbours, and to about 0.03 electron. In our tests an imbalance of under 0.2 electron followed the gradient poorly.", "Where the asymmetry is near 1, Vzz's sign and axis say little."]}, "run_times": {"this_property": ["r²SCAN single point with electric field gradients (14 atoms, 192 k-points, spin-polarised): 27 s on 16 vCPUs (AMD EPYC).", "r²SCAN single point (14 atoms, 192 k-points, spin-polarised): 33 s on 16 vCPUs (AMD EPYC).", "Together these used 16 vCPU-minutes."]}}